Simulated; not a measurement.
{"guest": "In", "face": "Mo(100)", "about": "In in place of Mo, from the face inwards. That bears on whether it gathers at the face of a growing film of Mo, or is buried in it.", "method": "Plane-wave PAW DFT in VASP 6.6.1, with its usual datasets at 450 eV. rev-vdW-DF2 made the structures, from the proposals of the learned potential PET-MAD. RPBE, BEEF-vdW and r²SCAN+rVV10 are single points on those, with all lengths scaled to each one's own lattice. The face is an ideal one, in a small cell with no other defect, and energies are electronic unless they say otherwise. The slab is Mo56, 9.3 Å thick with its lowest 16 atoms held, in a cell of 0.79 nm² by 22.9 Å. Its k-mesh is 3×3 for structures and 4×4 shifted for energies, which are extrapolated from a Gaussian smearing of 0.2 eV, and have a dipole correction. The slab's runs have no spin, and each state was tested for a magnet from one start in rev-vdW-DF2. Against rev-vdW-DF2's, lengths are +0.9% in RPBE, +0.6% in BEEF-vdW, +0.0% in r²SCAN+rVV10. The guest is counted from InH3 less 3/2 H2, in the gas, and the atom that it replaces from solid Mo.", "search": "One Mo atom was replaced in each of 4 of its planes. At each site, PET-MAD relaxed 32 starts up to 1.5 Å off the site, and DFT the lowest one or two that stayed within 2.4 Å of it and left the other atoms on theirs. Any structure in which whole planes of the film had slid was set aside, even if lower, since these values are for the unfaulted film. The guest may be lower between the atoms, on top of the face, or where a neighbour has filled the site, none of which is sought here, and nor is any barrier.", "known_errors": ["Our check against measurements, mostly quoted ones, had only lone atoms in pure metals, with no halogen and only two on a lattice site. It added the interstitials' zero-point energies. For the deepest H's energy against the enthalpy of solution in the bulk, in 14 cases (H), rev-vdW-DF2 was off by a mean 0.11 eV (24% of their mean size), and by 21% in the changes between them, which met our mark. The first figure is 42% in RPBE, 52% in BEEF-vdW and 23% in r²SCAN+rVV10. For the face's state against the deepest, beside the enthalpy of segregation, in 15 cases (C, S, Si and H), rev-vdW-DF2 was off by a mean 0.29 eV (23% of their mean size), and by 56% in the changes between them, which missed our mark. The first figure is 25% in RPBE, 25% in BEEF-vdW and 30% in r²SCAN+rVV10. Those on a lattice site were off by 0.70 eV (50%) and 0.75 eV (79%), against measurements that we had marked beforehand as weak.", "In random samples, the differences between a case's states and tops moved by a mean 0.01 eV (1% of their mean size) and at most 0.10 eV, in 174 cases, with two more k-points each way in rev-vdW-DF2. Lone atoms' formation energies then moved by a mean 0.01 eV (1% of their mean size) and at most 0.14 eV, in 171 cases. The Bader charges' grid wasn't tested.", "Our DFT code, a second code with its own datasets, differed on the energies between states and tops by a mean 0.02 eV (1% of their mean size) and at most 0.14 eV, in 122 cases, and in r²SCAN+rVV10 by a mean 0.02 eV (1% of their mean size) and at most 0.15 eV, in 122 cases. It didn't repeat the formation energies.", "On lattice sites, a larger slab moved those differences in rev-vdW-DF2 by a mean 0.11 eV (13% of their mean size) and at most 0.53 eV, in 18 cases, and the formation energies by a mean 0.09 eV (5% of their mean size) and at most 0.59 eV, in 20 cases.", "Between the atoms, a larger slab moved those differences in rev-vdW-DF2 by a mean 0.08 eV (4% of their mean size) and at most 0.37 eV, in 9 cases, and the formation energies by a mean 0.05 eV (4% of their mean size) and at most 0.20 eV, in 9 cases.", "With three times the starts, on the same potential, 1 of 119 states and 1 of 15 tops were new or over 0.05 eV lower."], "sites": [{"site_under_the_outermost_atoms_Å": 0.0, "the_guest_lies": "in the site", "formation_energy_eV": {"rev-vdW-DF2": -3.75, "RPBE": -3.19, "BEEF-vdW": -3.57, "r²SCAN+rVV10": -3.74, "range": "0.56 eV, 16% of their mean size", "signs": "agree"}, "energy_over_that_at_4.6_Å_eV": {"rev-vdW-DF2": -3.03, "RPBE": -2.96, "BEEF-vdW": -3.0, "r²SCAN+rVV10": -2.95, "range": "0.08 eV, 3% of their mean size", "signs": "agree"}, "in_rev-vdW-DF2": {"move_off_the_site_Å": 0.54, "height_over_the_clean_face's_outermost_atoms_Å": 0.5, "nearest_neighbours_Å": {"Mo": [2.97, 2.97, 2.97, 2.97, 3.19, 3.19, 3.19, 3.19, 3.49]}, "bader_charge_e": -0.06, "largest_move_of_a_film_atom_Å": 0.23, "it_and_its_neighbours_Å": "In 0.00 0.00 0.50; Mo 0.00 -2.25 -1.44; Mo -2.25 0.00 -1.44; Mo 2.25 0.00 -1.44; Mo 0.00 2.25 -1.44; Mo 2.22 -2.22 -0.05; Mo 2.22 2.22 -0.05; Mo -2.23 -2.22 -0.05; Mo -2.23 2.23 -0.05; Mo 0.00 0.00 -2.99"}}, {"site_under_the_outermost_atoms_Å": 1.4, "the_guest_lies": "in the site", "formation_energy_eV": {"rev-vdW-DF2": -1.44, "RPBE": -0.93, "BEEF-vdW": -1.29, "r²SCAN+rVV10": -1.48, "range": "0.55 eV, 43% of their mean size", "signs": "agree"}, "energy_over_that_at_4.6_Å_eV": {"rev-vdW-DF2": -0.72, "RPBE": -0.7, "BEEF-vdW": -0.72, "r²SCAN+rVV10": -0.69, "range": "0.03 eV, 4% of their mean size", "signs": "agree"}, "in_rev-vdW-DF2": {"move_off_the_site_Å": 0.48, "height_over_the_clean_face's_outermost_atoms_Å": -0.95, "nearest_neighbours_Å": {"Mo": [2.95, 2.95, 2.95, 2.95, 3.03, 3.03, 3.03, 3.03, 3.13, 3.14, 3.14, 3.14]}, "bader_charge_e": -0.13, "largest_move_of_a_film_atom_Å": 0.74, "it_and_its_neighbours_Å": "In 0.00 0.00 -0.95; Mo 0.00 2.74 0.14; Mo 2.74 0.00 0.14; Mo 0.01 -2.74 0.14; Mo -2.74 0.01 0.14; Mo 0.00 -2.21 -3.03; Mo -2.21 0.00 -3.03; Mo 2.21 0.00 -3.03; Mo 0.00 2.21 -3.03; Mo -2.19 -2.19 -1.41; Mo -2.19 2.20 -1.41; Mo 2.19 2.20 -1.41; Mo 2.20 -2.19 -1.41"}}, {"site_under_the_outermost_atoms_Å": 3.0, "the_guest_lies": "in the site", "formation_energy_eV": {"rev-vdW-DF2": -1.13, "RPBE": -0.65, "BEEF-vdW": -1.0, "r²SCAN+rVV10": -1.21, "range": "0.56 eV, 56% of their mean size", "signs": "agree"}, "energy_over_that_at_4.6_Å_eV": {"rev-vdW-DF2": -0.42, "RPBE": -0.42, "BEEF-vdW": -0.43, "r²SCAN+rVV10": -0.42, "range": "0.01 eV, 2% of their mean size", "signs": "agree"}, "in_rev-vdW-DF2": {"move_off_the_site_Å": 0.01, "height_over_the_clean_face's_outermost_atoms_Å": -3.04, "nearest_neighbours_Å": {"Mo": [2.78, 2.78, 2.78, 2.79, 2.81, 2.82, 2.82, 2.83, 3.02, 3.12, 3.14, 3.14, 3.15, 3.15]}, "bader_charge_e": -0.01, "largest_move_of_a_film_atom_Å": 0.12, "it_and_its_neighbours_Å": "In 0.00 0.00 -3.04; Mo 2.29 0.00 -4.63; Mo -0.01 -2.29 -4.63; Mo -0.01 2.29 -4.63; Mo -2.29 0.00 -4.63; Mo -2.26 0.00 -1.37; Mo -0.01 2.28 -1.37; Mo -0.01 -2.28 -1.37; Mo 2.28 0.00 -1.36; Mo 0.13 0.00 -0.03; Mo 0.00 0.00 -6.16; Mo 2.21 2.22 -3.03; Mo 2.21 -2.22 -3.03; Mo -2.23 -2.23 -3.01; Mo -2.23 2.23 -3.01"}}, {"site_under_the_outermost_atoms_Å": 4.6, "the_guest_lies": "in the site", "formation_energy_eV": {"rev-vdW-DF2": -0.72, "RPBE": -0.23, "BEEF-vdW": -0.57, "r²SCAN+rVV10": -0.79, "range": "0.56 eV, 97% of their mean size", "signs": "agree"}, "in_rev-vdW-DF2": {"move_off_the_site_Å": 0.02, "height_over_the_clean_face's_outermost_atoms_Å": -4.58, "nearest_neighbours_Å": {"Mo": [2.8, 2.81, 2.81, 2.81, 2.81, 2.81, 2.81, 2.81, 3.12, 3.13, 3.13, 3.15, 3.15, 3.16]}, "bader_charge_e": -0.09, "largest_move_of_a_film_atom_Å": 0.1, "it_and_its_neighbours_Å": "In 0.00 0.00 -4.58; Mo -2.28 0.00 -2.95; Mo 2.28 0.00 -6.21; Mo 2.30 0.00 -2.97; Mo -0.01 2.28 -6.21; Mo -0.01 -2.28 -6.21; Mo -2.28 0.00 -6.21; Mo -0.01 -2.30 -2.96; Mo -0.01 2.30 -2.96; Mo 0.02 0.00 -1.46; Mo 2.21 -2.22 -4.59; Mo 2.21 2.22 -4.59; Mo -2.23 2.22 -4.58; Mo -2.23 -2.22 -4.58; Mo 0.00 0.00 -7.73"}}], "run_times": ["rev-vdW-DF2 single points on a crystal at several volumes in VASP (1 atoms): 353 s on 16 vCPUs (AMD EPYC).", "RPBE single points on a crystal at several volumes in VASP (1 atoms): 25 s on 16 vCPUs (AMD EPYC).", "BEEF-vdW single points on a crystal at several volumes in VASP (1 atoms): 420 s on 16 vCPUs (AMD EPYC).", "r²SCAN+rVV10 single points on a crystal at several volumes in VASP (1 atoms): 94 s on 16 vCPUs (AMD EPYC).", "a search with the learned potential PET-MAD, 5 runs (56 atoms): 48 to 81 s each on 16 vCPUs (AMD EPYC, Intel Xeon).", "rev-vdW-DF2 relaxation of a slab in VASP, with the learned potential PET-MAD choosing the steps, 6 runs (56 atoms): 1,850 to 4,413 s each on 16 vCPUs (AMD EPYC).", "rev-vdW-DF2 single point on a slab in VASP, with Bader's charges by critic2, 5 runs (56 atoms): 773 to 1,481 s each on 16 vCPUs (AMD EPYC, Intel Xeon).", "RPBE, BEEF-vdW and r²SCAN+rVV10 single points on a slab in VASP, 5 runs (56 atoms): 3,263 to 5,793 s each on 16 vCPUs (AMD EPYC, Intel Xeon).", "rev-vdW-DF2 test for spin in VASP, 5 runs (56 atoms): 2,850 to 15,583 s each on 16 vCPUs (AMD EPYC, Intel Xeon).", "rev-vdW-DF2 relaxation of a molecule, and its single points in four functionals, in VASP, 2 runs (2 to 4 atoms): 132 to 344 s each on 16 vCPUs (AMD EPYC)."]}